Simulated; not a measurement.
{"formula": "CaFeRhAs2", "space_group": "I-4m2", "property": "magnetic ordering temperature, exchange couplings and magnons", "method": {"name": "r²SCAN linear response, with a classical Monte Carlo", "program": "The DFT code and UppASD 6.0.2"}, "notes": ["These values belong to the calculated collinear order, which may well not be the real one, and another order would have others.", "The spins are turned slightly, with all the electrons free to relax, and the energy is mapped on E = −Σ J e·e over pairs of unit vectors, so a positive J favours parallel spins.", "The Curie–Weiss temperature is much rougher than an ordering temperature, and can have the wrong sign where couplings compete.", "A coupling's neighbours are the number of such pairs that an atom of its first site has, on average.", "The remaining notes are on the crystal's structure and ground state.", "r²SCAN puts the magnetic metals Cr, Fe and Co too low in energy beside many of their compounds, so one that has been made can seem unstable, most of all where that element is among its competing phases.", "r²SCAN can give a metal moments that are too large, or that the real one lacks, and can choose the wrong order."], "caution": "Some of these results are doubtful; see the notes after them.", "structure": {"cell": {"a": 4.137, "c": 10.545}, "sites": [["Ca", "2a", 0, 0, 0], ["Fe", "2c", 0, 0.5, 0.25], ["Rh", "2d", 0, 0.5, 0.75], ["As", "4e", 0, 0, 0.3686]], "relaxed_in": "r²SCAN", "starting_structure": "a calculated one, made by putting other elements into a structure from the Materials Project or the Crystallography Open Database and relaxing it with the learned potential PET-OMat"}, "values": {"neel_temperature_K": 353, "mean_field_temperature_K": 607, "curie_weiss_temperature_K": -427, "model_keeps_the_order": true, "magnon_bandwidth_meV": 168, "fastest_magnon_speed_km_per_s": 69, "mean_spins_with_what_they_induce_μB": {"Fe": 2.42}, "chief_couplings": [{"pair": "Fe–Fe", "distance_Å": 4.14, "neighbours": 4, "spins": "opposed", "J_meV": -32.1}, {"pair": "Fe–Fe", "distance_Å": 5.85, "neighbours": 4, "spins": "parallel", "J_meV": 8.2}, {"pair": "Fe–Fe", "distance_Å": 6.03, "neighbours": 8, "spins": "half opposed", "J_meV": -1.0}, {"pair": "Fe–Fe", "distance_Å": 8.27, "neighbours": 4, "spins": "parallel", "J_meV": -1.4}, {"pair": "Fe–Fe", "distance_Å": 8.4, "neighbours": 8, "spins": "parallel", "J_meV": 0.7}, {"pair": "Fe–Fe", "distance_Å": 8.4, "neighbours": 8, "spins": "opposed", "J_meV": 0.3}]}, "ground_state": {"method": "r²SCAN", "program": "dft", "energy_above_hull_meV_per_atom": 69, "magnetic_order": "antiferromagnetic"}, "notes_on_the_results": {"notes": ["In this calculation it is a metal.", "All of one atom's couplings add up to: Fe +169 meV. In such a sum each counts as positive where it favours this order. The model fades them out between 12 and 24 Å, and each sum is of the faded ones, though the chief couplings are given whole. Pairs that the crystal's symmetry relates have different couplings in this order, which no Heisenberg model on a rigid lattice would give. The couplings are therefore averaged for all but the magnons, and then add up to: Fe +157 meV. In the model, parallel spins lie 134 meV per spin above this order, with the structure held.", "In the model this order is stable against every small turn, so no spiral, canting or other order lies lower.", "The magnons are from linear spin-wave theory without anisotropy. The long waves' speed in the slowest direction couldn't be settled. The higher magnons would be broadened by the electrons' spin flips.", "The response is on a k-mesh of 675 points, with a smearing of 0.1 eV.", "A metal's distant couplings converge slowly. In our test on 142 metals of up to 16 atoms, by the force theorem, a k-mesh 1.5 times as fine, with the couplings faded out by 36 Å, changed the mean-field temperature by a median 1%. It changed those stiffnesses and magnon speeds that we would give as values by a median 3%, and one in ten by over 14%, and it reversed the order's stability against small turns in 9 of the metals.", "The remaining notes are on the crystal's structure and ground state.", "In its magnetic order, a distortion strains the crystal by up to 0.2%, which is averaged out in the structure that is given."]}, "run_times": {"this_property": ["r²SCAN single point (10 atoms, 96 k-points, spin-polarised, light settings): 18 s on 4 vCPUs (Intel Xeon).", "r²SCAN single point with exchange couplings (10 atoms, 675 k-points, spin-polarised): 7.9 min on 16 vCPUs (Intel Xeon).", "UppASD, classical Heisenberg Monte Carlo temperature scan with the model's ground state and spin waves (2 spins and 632 couplings per cell, supercells of some thousands of spins): 5.3 min on 2 vCPUs (Intel Xeon).", "Together these used 2.3 vCPU-hours."]}}